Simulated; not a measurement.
{"formula": "RbHSeO4", "space_group": "P1", "property": "second-order optical susceptibility", "method": {"name": "r²SCAN perturbation theory to third order, for the electrons at low frequency with the ions held", "program": "The DFT code, with our own scripts for the figures over directions", "known_error": "In our tests on 17 crystals with gaps over 1.5 eV in r²SCAN, a main entry was typically 15% from the one measured with infrared light and at worst 3 times it, in NaNO₂, and small entries were far rougher."}, "notes": ["The response has local fields but no excitons, and keeps r²SCAN's own gap, which is about 4.7 eV on its k-mesh, though a mesh can miss the band edges.", "d is half of χ⁽²⁾, in Voigt's notation with x along a, y along b and z normal to both. Symmetry, and Kleinman's at low frequency, gives the entries that aren't listed, and all change sign in the inverted crystal.", "A powder's d is Kurtz and Perry's root mean square over orientations, which ignores phase matching. The largest d is a size, without its sign.", "Miller's ratio is the powder's d over the cube of the mean linear susceptibility.", "The groups that contain hydrogen are held in one orientation here. In a real crystal such groups often turn or are disordered, which can average their share of the effect away.", "The remaining notes are on the crystal's structure and ground state.", "The gap in r²SCAN is typically 20 to 30% too narrow, by our tests."], "structure": {"cell": {"a": 4.617, "b": 7.559, "c": 10.604, "alpha": 69.17, "beta": 78, "gamma": 89.4}, "sites": [["Rb", "1a", 0, 0, 0], ["Rb", "1a", 0.1477, 0.3322, 0.3402], ["Rb", "1a", 0.5763, 0.761, 0.6707], ["H", "1a", 0.1231, 0.3748, 0.6787], ["H", "1a", 0.4371, 0.3845, 0.9862], ["H", "1a", 0.7098, 0.7003, 0.356], ["Se", "1a", 0.2726, 0.8432, 0.3348], ["Se", "1a", 0.5848, 0.2514, 0.6674], ["Se", "1a", 0.8719, 0.507, 0.0056], ["O", "1a", 0.038, 0.6936, 0.8786], ["O", "1a", 0.0446, 0.7368, 0.2797], ["O", "1a", 0.1022, 0.3446, 0.0611], ["O", "1a", 0.1042, 0.9061, 0.461], ["O", "1a", 0.288, 0.3599, 0.7325], ["O", "1a", 0.4807, 0.0121, 0.2083], ["O", "1a", 0.4957, 0.6669, 0.4095], ["O", "1a", 0.5061, 0.1931, 0.5445], ["O", "1a", 0.6279, 0.069, 0.7991], ["O", "1a", 0.6509, 0.4052, 0.9317], ["O", "1a", 0.6622, 0.5526, 0.1316], ["O", "1a", 0.8641, 0.4133, 0.6079]], "relaxed_in": "r²SCAN", "starting_structure": "a measured one from the Crystallography Open Database"}, "values": {"powder_d_pm_per_V": 0.55, "largest_d_with_pump_and_harmonic_polarised_alike_pm_per_V": 0.99, "light_polarised_for_that_d": "at θ = 64° from z and φ = 36° from x", "d_pm_per_V": {"d14": -0.56, "d11": -0.45, "d16": -0.23, "d22": -0.22, "d31": -0.07, "d33": 0.05, "d32": 0.03, "d13": 0.02, "d23": -0.01, "d12": 0.0}, "refractive_indices_for_light_polarised": {"at θ = 90° from z and φ = 92° from x": 1.514, "at θ = 6° from z and φ = −2° from x": 1.53, "at θ = 84° from z and φ = −178° from x": 1.573}, "miller_ratio_pm_per_V": 0.215}, "ground_state": {"method": "r²SCAN", "program": "dft", "energy_above_hull_meV_per_atom": 0, "magnetic_order": "none"}, "run_times": {"this_property": ["r²SCAN DFPT Raman tensors and χ⁽²⁾ with their ground state (21 atoms, 16 k-points, 30-point k-mesh for the density and further k-points of its own for the field's response): 2.3 min on 16 vCPUs (Intel Xeon)."]}}